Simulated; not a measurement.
{"formula": "AlWO4", "space_group": "C2/m", "property": "dielectric response", "method": {"name": "r²SCAN+U (U = 3 eV on W) perturbation theory, at 0 K", "program": "dft", "known_error": "In our tests against measurements, in r²SCAN without a U, electronic permittivities over 5, in transition metals' compounds, were typically 16% too high (12 crystals), and static ones from 20 to 40 were 16% off (20, mostly measured at room temperature)."}, "notes": ["The indices and the reflectance, at normal incidence, hold well below the gap and above the vibrations, and the polarisability is by Clausius and Mossotti's relation. A single permittivity is a mean over directions, and the single index and the reflectance follow from the mean electronic permittivity. The principal indices are listed lowest first, and the birefringence is their spread.", "Tensors have x along a and y in the plane of a and b, and a Born tensor is that of the atom at its site's listed position, with a row for each direction of the field. An element's sites are numbered in the structure's order.", "The listed frequencies are harmonic, at Γ and transverse, with each degenerate set given once. Stability away from Γ wasn't calculated.", "The values leave out spin–orbit coupling.", "The remaining notes are on the crystal's structure and ground state.", "In our tests on oxides, the gap in r²SCAN with a U missed measured ones by 0.5 eV on average, and was about as often too wide as too narrow."], "caution": "The crystal's structure or ground state is in some doubt; see the notes after the results.", "structure": {"cell": {"a": 9.114, "b": 5.726, "c": 4.562, "beta": 92.34}, "sites": [["Al", "4i", 0.2393, 0, 0.5108], ["W", "4g", 0, 0.2721, 0], ["O", "4i", 0.0973, 0, 0.8007], ["O", "4i", 0.385, 0, 0.2221], ["O", "8j", 0.1506, 0.2544, 0.3027]], "relaxed_in": "r²SCAN+U (U = 3 eV on W)", "starting_structure": "a measured one from the Crystallography Open Database"}, "values": {"static_permittivity": 20.2, "electronic_permittivity": 5.32, "ionic_permittivity": 14.8, "refractive_index": 2.31, "principal_refractive_indices": [1.987, 2.194, 2.685], "birefringence": 0.697, "reflectance_below_the_gap": 0.156, "electronic_polarisability_Å3_per_formula_unit": 8.38, "static_permittivity_tensor": [[18.6, 0, 9.7], [0, 22.4, 0], [9.7, 0, 19.4]], "electronic_permittivity_tensor": [[4.35, 0, 0.43], [0, 7.21, 0], [0.43, 0, 4.41]], "born_charges_e": [{"site": "Al", "mean": 3.86, "tensor": [[4.27, 0, 0.25], [0, 3.04, 0], [0.28, 0, 4.28]]}, {"site": "W", "mean": 5.23, "tensor": [[4.81, 0, 1.52], [0, 5.96, 0], [1.55, 0, 4.94]]}, {"site": "O1", "mean": -2.78, "tensor": [[-1.82, 0, 0.51], [0, -4.71, 0], [0.5, 0, -1.8]]}, {"site": "O2", "mean": -1.33, "tensor": [[-1.86, 0, 0.55], [0, -0.35, 0], [0.53, 0, -1.79]]}, {"site": "O3", "mean": -2.49, "tensor": [[-2.69, 0.13, -1.42], [0.26, -1.97, 0.34], [-1.43, 0.08, -2.81]]}], "infrared_active_frequencies_cm-1": [165, 259, 324, 342, 348, 434, 436, 455, 500, 523, 564, 588, 652, 702, 807], "permittivity_that_each_adds": [2.32, 6.14, 0.15, 0.08, 0.25, 1.2, 2.03, 0.6, 0.38, 0.03, 0.06, 1.1, 0.11, 0.21, 0.18], "other_optical_frequencies_cm-1": [158, 163, 163, 256, 289, 322, 361, 411, 430, 496, 498, 524, 529, 570, 632, 742, 768, 895], "highest_polar_longitudinal_frequency_cm-1": 900}, "ground_state": {"method": "r²SCAN+U", "program": "dft", "energy_above_hull_meV_per_atom": 0, "magnetic_order": "none"}, "notes_on_the_results": {"notes": ["Of the 14.8 that the ions add to the mean permittivity, 6.14 comes from the vibration at 259 cm⁻¹ (kinetic energy 80% O and 14% W), 2.32 from that at 165 cm⁻¹ (38% O, 32% Al and 29% W) and 2.03 from that at 436 cm⁻¹ (50% Al and 48% O). The polar vibrations' mean frequency, weighted by what each adds and taken over inverse squares, is 268 cm⁻¹.", "The lowest optical vibration's kinetic energy is 96% W, and the highest one's 100% O.", "The structure's symmetry forbids piezoelectricity.", "The remaining notes are on the crystal's structure and ground state.", "Two compounds that might be among its lowest competing phases, W₈O₂₁ (from the Materials Project, space group Pbam, with 116 atoms in its primitive cell) and W₂₅O₇₃ (from the Materials Project, space group P2/c, with 196 atoms in its primitive cell), went uncalculated, so the energy above the hull may be too low."]}, "run_times": {"this_property": ["r²SCAN+U DFPT Γ-point phonons, permittivity and Born charges with their ground state (12 atoms, 120 k-points, 480-point k-mesh for the field's response in a reduced basis): 3.3 min on 16 vCPUs (AMD EPYC)."]}}